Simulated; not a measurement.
{"material": "amorphous Zr₆₄Lu₁₈La₁₃Hf₅ oxide", "nominal_atomic_percent": {"Hf": 1.76, "La": 4.57, "Lu": 6.33, "O": 64.85, "Zr": 22.5}, "how_its_cells_were_made": "The learned potential PET-MAD-S 1.6 cooled 6 melts of about 99 atoms (starting temperature 3600 to 4500 K) at 82 to 240 K/ps, with its pressure corrected to DFT's, to 45% of their starting temperature, and then to 300 K in a few ps. VASP, in r²SCAN+rVV10 without spin, then relaxed each glass's atoms and volume at 0 K. Springs kept the hot anions from pairing. So fast a quench leaves more disorder than a real glass has, and the composition may really crystallise or unmix.", "cells": 6, "density": {"method": "The volume that VASP's r²SCAN+rVV10 gave after the learned potential's quench.", "known_error": "It was 4% from the measured density (root mean square) in 45 oxide glasses and dense films.", "g_per_cm3": 6.35}, "thermal_conductivity": {"method": "Calculated by the harmonic theory of Allen and Feldman, in r²SCAN+rVV10 without spin, by our plane-wave PAW DFT code. That relaxed each cell's atoms again at its volume, to 0.003 eV/Å, and found its force constants by perturbation theory, at 500 eV and Γ. They were interpolated to 4×4×4 wavevectors, with the long-ranged forces of the Born charges. A mode's diffusivity sums its couplings to the others by the heat flux, and we gave that sum's delta function a Gaussian's standard deviation of 1 to 1.1 meV, which is four spacings of the lower half of the modes. The modes have Bose–Einstein statistics, and the structure is frozen at every temperature. Anharmonicity, the long free paths of sound waves, any electrons' heat and a film's interfaces are left out.", "known_error": "It usually reads low, and it failed its check on films. For about 55 bulk oxide glasses at room temperature, it gave a median 0.8 of the measured value, and 0.65 to 1.1 for eight in ten. About a quarter of those were measured as diffusivities, which we multiplied by our own heat capacities. For 19 oxide and nitride films the median was 0.8 too, but that range was 0.5 to 1.6, and it predicted the changes between one laboratory's films no better than assuming none. In–Zn and In–Ga–Zn oxides read 0.45 to 0.75, and no oxide of Hf or Zr could be checked. Other temperatures are nearly unchecked, and the cold values can be much lower still, as Si₃N₄'s was at 100 K.", "numerical_tests": "In tests on three to fourteen oxide cells each, other k-points, a higher cutoff or HSE06 moved the value at 300 K by under 2%. Twice the atoms moved Al₂O₃'s by 2%, and SiO₂'s by −1 ± 8%. VASP's force constants, with our own sum, agreed within 3% in two cells.", "cautions": ["Some of these results are doubtful; see the notes after them."], "at_300_k_w_per_m_k": 0.858, "its_standard_error_over_the_cells": 0.009, "by_cell_at_300_k_w_per_m_k": {"1": 0.896, "2": 0.874, "3": 0.838, "4": 0.837, "5": 0.846, "6": 0.857}, "thermal_diffusivity_at_300_k_mm2_per_s": 0.358, "by_temperature_w_per_m_k": {"100 K": 0.428, "150 K": 0.597, "200 K": 0.717, "250 K": 0.8, "300 K": 0.858, "400 K": 0.929, "500 K": 0.967, "600 K": 0.989}, "notes_on_the_results": {"cautions": ["In cell 3, some interpolated modes away from Γ are imaginary, and are left out."]}}, "minimum_thermal_conductivity": {"method": "Cahill and Pohl's formula, for comparison, with the speeds of sound from Voigt's averages of VASP's r²SCAN+rVV10 elastic constants. For those a learned potential proposed how the ions follow a strain.", "known_error": "For about 75 oxides and nitrides, the value at 300 K was a median 1.0 times the measured one, and 0.7 to 1.6 for eight in ten. Such cells' Young's moduli average about a fifth under the measured ones, so the speeds are probably a tenth low.", "longitudinal_and_transverse_speeds_km_per_s": [5.06, 2.64], "at_300_k_w_per_m_k": 0.91, "at_high_temperature_w_per_m_k": 1.0}, "thermodynamics": {"method": "Our harmonic sums over the same r²SCAN+rVV10 modes of our DFT code, at constant volume.", "known_error": "They weren't checked against measurements. They leave out anharmonicity, expansion, the glass transition and the configurational entropy.", "heat_capacity_j_per_g_k": {"100 K": 0.159, "150 K": 0.24, "200 K": 0.301, "250 K": 0.346, "300 K": 0.378, "400 K": 0.417, "500 K": 0.439, "600 K": 0.452}, "vibrational_entropy_at_300_k_j_per_k_and_mole_of_atoms": 20.7, "zero_point_energy_mev_per_atom": 64.0}, "vibrations": {"method": "Our sums over the same harmonic r²SCAN+rVV10 modes and Allen–Feldman diffusivities of our DFT code, with the cells pooled. A participation ratio is 1 where all atoms share a mode's energy equally.", "known_error": "They weren't checked against measurements. In four cells of various glasses, VASP's wavenumbers agreed within about 5 cm⁻¹ (root mean square). So small a cell describes the lowest band poorly, and overstates a localised mode's participation ratio.", "columns": ["per cent of the modes", "their mean diffusivity in mm²/s", "per cent of the conductivity at 300 K", "their mean participation ratio at Γ", "per cent of the infrared intensity at Γ, by the Born charges of every cell"], "by_wavenumber_per_cm": {"0 to 50": [1.8, 0.872, 5.5, 0.16, 0.1], "50 to 100": [7.5, 0.507, 13.5, 0.22, 1.0], "100 to 150": [10.1, 0.43, 15.1, 0.29, 1.9], "150 to 200": [9.3, 0.385, 12.1, 0.38, 4.6], "200 to 250": [9.0, 0.342, 10.1, 0.4, 7.9], "250 to 300": [8.9, 0.309, 8.5, 0.4, 10.4], "300 to 350": [7.7, 0.303, 6.9, 0.39, 14.5], "350 to 400": [7.7, 0.311, 6.6, 0.36, 15.9], "400 to 450": [7.7, 0.303, 6.0, 0.35, 13.6], "450 to 500": [7.2, 0.292, 5.0, 0.34, 10.5], "500 to 550": [6.5, 0.282, 4.0, 0.31, 8.1], "550 to 600": [5.0, 0.265, 2.6, 0.29, 4.8], "600 to 650": [3.0, 0.262, 1.4, 0.28, 2.4], "650 to 700": [3.5, 0.262, 1.5, 0.27, 1.7], "700 to 750": [3.3, 0.197, 0.9, 0.18, 1.3], "750 to 800": [1.6, 0.123, 0.3, 0.09, 0.9], "800 to 850": [0.3, 0.066, 0.0, 0.03, 0.3]}}, "dielectric_response": {"method": "Perturbation theory in r²SCAN+rVV10 by our DFT code, on a shifted 2×2×2 mesh, with the ions' part from the harmonic modes at Γ. One soft mode can dominate that part in a cell, so these are medians over every cell.", "known_error": "These weren't themselves checked against measurements. In 356 oxide cells both constants were a median 2% above those of a method in VASP, whose static constant erred by about 25% against measured oxides. That one was 1.6 to 1.8 times too high for five of nine films with much La or Zr, and only 0.4 to 0.6 of the four highest measured constants, those of Nb₂O₅, SrTa₂O₆, LaLuO₃ and a bismuth borate.", "electronic_dielectric_constant": 4.42, "static_dielectric_constant": 21.9, "mean_born_charges_e": {"Hf": 4.74, "La": 4.27, "Lu": 3.8, "O": -2.53, "Zr": 5.0}}, "notes_on_the_results": {"remarks": ["1 of the 6 melts showed Bragg peaks at first, and ended amorphous only when cooled again, faster."]}, "run_times": ["r²SCAN+rVV10 relaxation, perturbation theory with a field and Allen–Feldman sums in our DFT code, 6 runs (97 to 102 atoms): 547 to 827 s each on 16 vCPUs (AMD EPYC)."]}